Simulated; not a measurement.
{"formula": "Rb6PbF12", "space_group": "R-3", "property": "magnetic ground state among collinear orders", "method": {"name": "r²SCAN", "program": "dft", "known_error": "On oxides and halides that come out as metals without a U in our tests, it told rightly whether a magnet has a net moment or is an antiferromagnet in 25 of 44, and gave moments to 32 of 38 that have no magnetic order. Its competing phases and elements may have used any of our builds. Put on one zero, their energies agreed within 0.13 meV per atom in nine of ten, but about one magnetic run in fifty ended in another state."}, "notes": ["The moments are spins alone, and a site's is that within a sphere whose radius is about 0.4 of its atom's shortest bond.", "A label such as F2 counts that element's sites, in the structure's order.", "The values with spin–orbit coupling rest on a further run, with no atom moved and the spins started along c. All the others leave it out.", "r²SCAN can give a metal moments that are too large, or that the real one lacks, and can choose the wrong order."], "caution": "Some of these results are doubtful; see the notes after them.", "values": {"magnetic_order": "ferromagnetic", "kind_of_order_is_decided_in_this_method": false, "net_moment_μB_per_formula_unit": 2.0, "magnetisation_T": 0.055, "site_moments_μB": {"F2": 0.33}, "spin_polarisation_at_fermi_level_percent": -100, "whole_band_gap_of_the_insulating_spin_eV": 3.99, "with_spin_orbit": {"sizes_of_spin_moments_μB": {"F": {"from": 0.0, "to": 0.33}}, "net_spin_moment_μB_per_formula_unit": 2.0}, "without_it_on_the_same_k_points": {"sizes_of_spin_moments_μB": {"F": {"from": 0.0, "to": 0.33}}, "net_spin_moment_μB_per_formula_unit": 2.0}, "list_of_orders": [{"order": "parallel spins", "energy_meV_per_magnetic_atom": 0}, {"order": "spins opposed in all of the F2–F2 pairs at 3.55 Å and none at 4.59 Å", "energy_meV_per_magnetic_atom": 1.2}, {"order": "spins opposed in 1/3 of the F2–F2 pairs at 3.55 Å and 2/3 at 4.59 Å", "energy_meV_per_magnetic_atom": 1.3}, {"order": "spins opposed in 2/3 of the F2–F2 pairs at 3.55 Å and 2/3 at 4.59 Å", "energy_meV_per_magnetic_atom": 1.7}]}, "structure": {"cell": {"a": 11.662, "c": 10.882}, "sites": [["Rb", "18f", 0.0749, 0.2645, 0.6488], ["Pb", "3a", 0, 0, 0], ["F", "18f", 0.0441, 0.1666, 0.8956], ["F", "18f", 0.0737, 0.2551, 0.3917]], "relaxed_in": "r²SCAN", "starting_structure": "a calculated one from the Alexandria database"}, "ground_state": {"method": "r²SCAN", "program": "dft", "energy_above_hull_meV_per_atom": 66}, "notes_on_the_results": {"notes": ["By their coarse meshes of k-points, the list's energies can be several meV off.", "The polarisation is averaged over about 0.1 eV, and is negative since it favours the minority spin.", "The magnetic order is undecided, since the lowest states are too close to rank with confidence. One of them has opposed spins and no net moment, and the values are for another.", "This is the lowest state found from 13 collinear starts. The list's distances and energies, per magnetic atom, are from rougher runs with fewer k-points, on the structure relaxed from parallel spins. With the full k-points, and relaxed only where that promised a gain, the best other state lies 1.2 meV per magnetic atom higher. The list leaves out further states, from +35 up. The atoms that count as magnetic here are half of the F.", "The ground state's Fermi level lies less than 0.1 eV above a gap of about 1.1 eV, with 1 electron between them for every 19 atoms, and less than 0.1 eV below a gap of about 2.5 eV, with 2 holes between them for every 19 atoms. It is a half-metal, with its gap in the majority spin. The crystal's carriers and moments are those of holes in its anions' p bands. A functional without exact exchange spreads such holes too far, and so can a hybrid on the same symmetric structure. A real crystal would probably trap them, on single anions or in bonds between two, and not be a magnetic metal."]}}